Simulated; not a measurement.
{"formula": "Bi3TaO7", "space_group": "C222_1", "property": "orbital make-up of the electronic states", "method": {"name": "r²SCAN, with Löwdin's projections of the states", "program": "our DFT code", "known_error": "In our tests on 61 crystals, our DFT code and VASP agreed within 0.05 eV on a centre and 1 point on a share nine times in ten, but another choice of orbitals often changes a share by 10 to 60% of itself, and typically moves a centre by 0.1 eV, or by 0.3 for an early metal's d and 0.7 for a metal's p."}, "notes": ["Our DFT code projects the states on free atoms' orbitals, made orthogonal by Löwdin's method, and our own script averages over energy, so counts and shares are approximate.", "A shell's centre is the mean energy of the middle 80% of its filled states, over all its element's atoms, and its marks are the means around their 10% and 90% points. Its count includes its share of the bonds, so a formally empty shell has one too.", "What a shell has below the lowest energy that is counted, as in the 2s bands of N, O and F, is left out, so its count can be short.", "Energies are from the valence-band top, and states are counted down to −12 eV, or −17 for Bi 6s. A shell may have gaps between its marks, so its centre is a mean and needn't be a level. Weight in a distant band can pull a mark far out, and the centre too.", "The shares of the highest filled and the lowest empty state are means over any states that are degenerate with them. Those within 0.3 eV can differ, since a flatter band nearby can outweigh that state.", "The rest of the states lies in shells that aren't named, such as most elements' outer s, or in no orbital, as between the atoms. Most metals' empty p shells aren't projected on, so their neighbours' counts and shares take in part of that weight.", "These states are calculated without spin–orbit coupling, which would split Bi 6p and Ta 5d.", "The remaining notes are on the crystal's structure and ground state.", "With spin–orbit coupling a gap in r²SCAN is usually too narrow, so it needn't be nearer the real one than the gap without."], "caution": "The crystal's structure or ground state is in some doubt; see the notes after the results.", "values": {"filled_shells": {"Bi 6s": {"electrons_per_atom": 1.8, "centre_eV": -8.33, "lower_mark_eV": -10.1, "upper_mark_eV": -0.6}, "Bi 6p": {"electrons_per_atom": 1.3, "centre_eV": -3.96, "lower_mark_eV": -5.5, "upper_mark_eV": -1.9}, "Ta 5d": {"electrons_per_atom": 2.3, "centre_eV": -4.4, "lower_mark_eV": -6.0, "upper_mark_eV": -2.3}, "O 2p": {"electrons_per_atom": 5.0, "centre_eV": -2.98, "lower_mark_eV": -5.7, "upper_mark_eV": -1.0}}, "shares_within_0.3_eV_of_the_valence_band_top_percent": {"O 2p": 75, "Bi 6s": 18, "Bi 6p": 2, "Ta 5d": 2, "the rest": 2}, "shares_within_0.3_eV_of_the_conduction_band_bottom_percent": {"Bi 6p": 63, "Ta 5d": 13, "O 2p": 9, "Bi 6s": 1, "the rest": 13}, "shares_of_the_highest_filled_state_percent": {"O 2p": 76, "Bi 6s": 20, "Bi 6p": 1, "Ta 5d": 1, "the rest": 2}, "shares_of_the_lowest_empty_state_percent": {"Bi 6p": 55, "Ta 5d": 24, "O 2p": 5, "the rest": 15}}, "structure": {"cell": {"a": 7.876, "b": 10.931, "c": 7.608}, "sites": [["Bi", "4a", 0.0475, 0, 0], ["Bi", "8c", 0.2388, 0.2553, 0.7573], ["Ta", "4a", 0.5052, 0, 0], ["O", "4b", 0, 0.1354, 0.25], ["O", "4b", 0, 0.5527, 0.25], ["O", "4b", 0, 0.863, 0.25], ["O", "8c", 0.161, 0.3701, 0.0518], ["O", "8c", 0.2027, 0.3855, 0.4612]], "relaxed_in": "r²SCAN", "starting_structure": "a calculated one from the Alexandria database"}, "ground_state": {"method": "r²SCAN", "program": "our DFT code", "energy_above_hull_meV_per_atom": 20, "magnetic_order": "none"}, "notes_on_the_results": {"notes": ["The remaining notes are on the crystal's structure and ground state.", "The crystal lies 20 meV per atom above another structure of this formula, one built by analogy with a form of Gd₃TaO₇, in space group P-1.", "Without spin–orbit coupling, a wide gap in r²SCAN of an oxide of Bi is typically within about 10% of the measured edge of absorption."]}, "run_times": {"this_property": ["Our DFT code, r²SCAN single point with density of states (22 atoms, 4×4×4 k-mesh, 648-point k-mesh for the density of states): 56 s on 16 vCPUs (AMD EPYC)."]}}